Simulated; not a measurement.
{"formula": "Ni4Ge3Si", "space_group": "P2_1/m", "property": "dilute substitutional solute", "of": {"solute": "P"}, "method": {"name": "r²SCAN supercell, relaxed in a fixed cell and corrected for its strain", "program": "dft", "known_error": "In pure non-magnetic metals, plain r²SCAN missed 22 measured heats of solution by 0.13 eV on average and up to 0.5, 32 changes of volume by 0.6 Å³ and up to 3.8, with transition metals' the worst, and 18 bindings with a vacancy by 0.07 eV and up to 0.2, and all three heats at saturation were 0.3 to 0.7 eV too high; no compound was checked."}, "notes": ["One atom of P took the place of one of Si or Ge or Ni in a supercell of 96 atoms that repeats every 10.6 Å, and the atoms were relaxed in the fixed cell. Each of eight unlike sites was calculated.", "No site between the atoms was calculated. Each relaxation kept its starting symmetry, so a lower form with less would have been missed. Zero-point motion and the entropy of vibrations are left out.", "An element's sites are numbered in the order in which the structure lists them."], "structure": {"cell": {"a": 5.28, "b": 3.406, "c": 11.514, "beta": 90.03}, "sites": [["Ni", "2e", 0.001, 0.25, 0.0984], ["Ni", "2e", 0.482, 0.25, 0.1567], ["Ni", "2e", 0.502, 0.25, 0.6577], ["Ni", "2e", 0.9933, 0.25, 0.5986], ["Ge", "2e", 0.3103, 0.25, 0.4579], ["Ge", "2e", 0.3122, 0.25, 0.9554], ["Ge", "2e", 0.8114, 0.25, 0.2903], ["Si", "2e", 0.8144, 0.25, 0.7921]], "relaxed_in": "r²SCAN", "starting_structure": "an ordered model of a disordered alloy, made by putting other elements into a structure from the Materials Project or the Crystallography Open Database and relaxing it with the learned potential PET-OMat"}, "values": {"replaces": "Si", "heat_of_solution_from_its_element_eV": -0.5, "chemical_potential_of_the_replaced_atom_for_that_heat_from_its_element_eV": -0.53, "heat_of_solution_at_saturation_eV": 0.07, "change_of_volume_Å3_per_solute_atom": 0.0}, "ground_state": {"method": "r²SCAN", "program": "dft", "energy_above_hull_meV_per_atom": 21, "magnetic_order": "none"}, "notes_on_the_results": {"notes": ["Its heat of solution on Si is −0.50 eV, counted from black P (space group Cmce; measured enthalpies usually start from red P or else from white P, which lies higher), so dissolving it gives off heat. That is for the growth of the host that favours the solute most, with a chemical potential, counted from the element at 0 K, of −0.53 eV for Si, in equilibrium with solid NiGe from the Materials Project and solid Ni₂Si from the Materials Project. It would be −0.40 eV on Ge3, −0.34 eV on Ge1, −0.30 eV on Ge2, 1.90 eV on Ni1, 2.06 eV on Ni4, 2.22 eV on Ni3 and 2.25 eV on Ni2, in the growth that favours each. At saturation the heat on Si is 0.07 eV, with chemical potentials, counted from the elements at 0 K, of −0.57 eV for P and −0.53 eV for Si, in equilibrium with elemental Ge, solid NiGe from the Materials Project and solid Ni₆Si₂P (structure by analogy). That heat depends on how stable solid Ni₆Si₂P really is, for which only a predicted structure was used. The higher that is, the less dissolves. The host lies 21 meV per atom above its competing phases, which set the chemical potentials. Its own atoms' are on average that much higher, and one element's may be several times that, which would shift the heats.", "Relaxing moves the nearest atoms: 6 Ni by 0.04 Å inwards on average. By the cell's stress and the host's bulk modulus, each atom of P would hardly change the crystal's volume, by 0.0 Å³. No moment was put on the solute."]}, "run_times": {"this_property": ["Choice of a supercell: 3 s on 16 vCPUs (AMD EPYC).", "r²SCAN single point, 19 runs: from 22 s (16 atoms, 720 k-points) to 9.9 min (96 atoms, 120 k-points) on 16 vCPUs (AMD EPYC), summing to 1.8 h.", "r²SCAN relaxation in a fixed cell, 16 runs (96 atoms, 3×3×3 k-mesh): from 2.2 min (4 steps) to 9.8 min (7 steps) on 16 vCPUs (AMD EPYC), summing to 76 min.", "Together these used 49 vCPU-hours.", "Its runs, timed or not, include those on the perfect crystal, but not any shared ones behind its elements' energies and its competing phases."]}}